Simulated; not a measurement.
{"formula": "CaAu2Ge2", "space_group": "I4/mmm", "property": "core-level binding energy in X-ray photoemission", "of": {"line": "Ge 3d5/2"}, "method": {"name": "HSE06 without the valence electrons' spin–orbit coupling, with a core electron lifted to the Fermi level on one atom in a supercell of 40 atoms, and the valence electrons relaxed (ΔSCF)", "program": "dft", "known_error": "In our tests without moments, this calculation in HSE06 put 15 measured lines of elements past Ti too low by 0.4 to 2.8 eV, so only differences between one element's crystals should be set against measurements."}, "notes": ["The energies are the calculation's own, with no measured line to set their scale. In the supercell, the DFT code's search for a lower state of the electrons was off. Satellites, vibrations and surfaces are left out."], "values": {"binding_energy_from_the_fermi_level_eV": 28.92, "counted_from": "the Fermi level"}, "structure": {"cell": {"a": 4.456, "c": 10.295}, "sites": [["Ca", "2a", 0, 0, 0], ["Au", "4d", 0, 0.5, 0.25], ["Ge", "4e", 0, 0, 0.3818]], "relaxed_in": "r²SCAN", "starting_structure": "a measured one from the Crystallography Open Database"}, "ground_state": {"method": "r²SCAN", "program": "dft", "energy_above_hull_meV_per_atom": 40, "magnetic_order": "none"}, "notes_on_the_results": {"notes": ["The same calculation in plain r²SCAN gives 29.76 eV. Part of that difference is the core's own, and alike in all of the element's crystals.", "The energies include +0.10 eV, by which a finer search of the k-points moves their zero in the ground state's own functional."]}, "run_times": {"this_property": ["HSE06 single point (5 atoms, 256 k-points): 35 min on 16 vCPUs (Intel Xeon).", "HSE06 ΔSCF core-level binding energy from a ground state and a spin-polarised core-hole run (40 atoms, 32 k-points): 25 min on 32 vCPUs (AMD EPYC).", "r²SCAN single point (5 atoms, 256 k-points): 11 s on 4 vCPUs (Intel Xeon).", "r²SCAN ΔSCF core-level binding energy from a ground state and a spin-polarised core-hole run (40 atoms, 32 k-points): 2.5 min on 16 vCPUs (Intel Xeon).", "Together these used 23 vCPU-hours."]}}